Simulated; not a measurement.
{"series": "The residual resistivity of ZrSi2 (C49) with defects, about 6 for each 100 of all the crystal's sites", "what_changes": "the defect", "about": "These values are gathered from the members' own records, and the series may have further members that aren't given here. A pair of members is compared in the methods that have both. The methods disagree on it if two put it in opposite orders, each by more than any stated margin, and it's otherwise too close to tell if one is within that margin. Signs are counted likewise. A percentage is null where the mean size is within the margin. Agreement between methods doesn't show that they're right.", "quantities": [{"quantity": "the residual resistivity, in µΩ·cm", "methods_and_checks": [{"for": ["C on sites of Si", "Cl on sites of Si", "F on sites of Si", "Si on sites of Zr", "Zr on sites of Si", "vacancies on sites of Si", "vacancies on sites of Zr"], "about": "The Kubo–Greenwood formula on plane-wave DFT in VASP, with our own extrapolation from an added scattering rate η to none, in three random supercells of about 200 sites, with their atoms at rest after relaxations by a learned potential and then PBEsol. The cells' scatter leaves a value unsure by several per cent or more, in all the methods alike, so close members' order is unsure. We didn't calculate whether a crystal would hold so much disorder. We compared about 680 of our results with about 3 defects for each 100 sites, in PBEsol, with the dilute limit by another method and program, which they needn't match exactly. In hosts with ample carriers, about 530 defects with no spin gave a median of 0.99 times that limit, with four fifths between 0.78 and 1.22 times, and all between 0.3 and 2.5. Another 70 weak scatterers, whose limit is under 5 µΩ·cm, gave 0.8 to 2.3 times, and 34 that were run with spin 0.2 to 1.9. In semimetals and other hosts with few carriers, 46 gave 0.1 to 3.3 times. That leaves out the cases that we call unresolved and ten whose guests lay in another place, and no larger amount was compared. The functionals share these errors, so their spread is no bound on them. This method narrowly passed its lab check on crystals. r²SCAN (or PBEsol, for three with moments) was off by a factor of 1.32 on average, where our limit for passing is 1.35, against the measured residual resistivities of 21 crystals with 2 to 26% of vacancies or solutes. It gave 0.6 to 1.3 times the measured value, but 3.5 times for one nitride whose perfect crystal is unstable. It put in the right order all ten pairs that differ only in amount, and whose measured values differ by over 20%. None had interstitials or exchanged atoms, and none was of NiAl, TiN, Ru, Mo, Rh or Ir."}, {"for": ["N between the sites", "O between the sites"], "about": "The Kubo–Greenwood formula on plane-wave DFT in VASP, with our own extrapolation from an added scattering rate η to none, in three random supercells of about 200 sites, with their atoms at rest after relaxations by a learned potential and then PBEsol. That potential alone chose the place between the sites. The cells' scatter leaves a value unsure by several per cent or more, in all the methods alike, so close members' order is unsure. We didn't calculate whether a crystal would hold so much disorder. We compared about 680 of our results with about 3 defects for each 100 sites, in PBEsol, with the dilute limit by another method and program, which they needn't match exactly. In hosts with ample carriers, about 530 defects with no spin gave a median of 0.99 times that limit, with four fifths between 0.78 and 1.22 times, and all between 0.3 and 2.5. Another 70 weak scatterers, whose limit is under 5 µΩ·cm, gave 0.8 to 2.3 times, and 34 that were run with spin 0.2 to 1.9. In semimetals and other hosts with few carriers, 46 gave 0.1 to 3.3 times. That leaves out the cases that we call unresolved and ten whose guests lay in another place, and no larger amount was compared. The functionals share these errors, so their spread is no bound on them. This method narrowly passed its lab check on crystals. r²SCAN (or PBEsol, for three with moments) was off by a factor of 1.32 on average, where our limit for passing is 1.35, against the measured residual resistivities of 21 crystals with 2 to 26% of vacancies or solutes. It gave 0.6 to 1.3 times the measured value, but 3.5 times for one nitride whose perfect crystal is unstable. It put in the right order all ten pairs that differ only in amount, and whose measured values differ by over 20%. None had interstitials or exchanged atoms, and none was of NiAl, TiN, Ru, Mo, Rh or Ir."}], "members": [{"member": "C on sites of Si", "note": "In r²SCAN and LDA the cells differ so much that the value is over 15% unsure.", "r²SCAN": 100.0, "PBEsol": 98.1, "LDA": 98.4}, {"member": "Cl on sites of Si", "r²SCAN": 149.0, "PBEsol": 141.0, "LDA": 141.0}, {"member": "F on sites of Si", "note": "In the relaxation up to 12 of a cell's atoms on sites moved by over 0.6 Å, so many of its defects may have changed their form, and the name says only how they began.", "r²SCAN": 224.0, "PBEsol": 214.0, "LDA": 215.0}, {"member": "N between the sites"}, {"member": "O between the sites", "r²SCAN": 102.0, "PBEsol": 105.0, "LDA": 105.0}, {"member": "Si on sites of Zr", "note": "In the relaxation up to 16 of a cell's atoms on sites moved by over 0.6 Å, so many of its defects may have changed their form, and the name says only how they began. A relaxation stopped early, with forces of up to 0.24 eV/Å and pressures of up to 0.1 GPa.", "r²SCAN": 142.0, "PBEsol": 137.0, "LDA": 138.0}, {"member": "Zr on sites of Si", "note": "In the relaxation up to 10% of a cell's atoms on sites moved by over 0.6 Å, so the lattice has partly rebuilt itself, and the name says only how it began.", "r²SCAN": 189.0, "PBEsol": 185.0, "LDA": 186.0}, {"member": "vacancies on sites of Si", "r²SCAN": 203.0, "PBEsol": 194.0, "LDA": 195.0}, {"member": "vacancies on sites of Zr", "r²SCAN": 142.0, "PBEsol": 146.0, "LDA": 147.0}]}]}